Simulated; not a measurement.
{"formula": "RbAlTi3O8", "space_group": "Cm", "property": "band gap", "method": {"name": "HSE06, without phonons or spin–orbit coupling, but for the values that name the coupling", "program": "dft"}, "notes": ["HSE06's band edges were sought on its k-mesh, at points where the ground state's bands lie at or near their edges, and where its own levels pointed to a narrower gap. So a place that symmetry doesn't fix is usually taken from those bands, and is only rough.", "Coordinates of k are in the reciprocal axes of the conventional cell."], "values": {"band_gap_eV": 4.26, "gap_type": "indirect, but nearly direct", "valence_top_at": "near k = (0.69, 0, −0.39)", "conduction_bottom_at": "Γ", "least_direct_gap_eV": 4.28, "least_direct_gap_at": "near k = (0.69, 0, −0.39)", "band_gap_with_spin_orbit_eV": 4.26}, "structure": {"cell": {"a": 14.151, "b": 2.962, "c": 10.015, "beta": 134.81}, "sites": [["Rb", "2a", 0, 0, 0], ["Al", "2a", 0.1464, 0, 0.8112], ["Ti", "2a", 0.3352, 0, 0.4891], ["Ti", "2a", 0.6585, 0, 0.5168], ["Ti", "2a", 0.8345, 0, 0.164], ["O", "2a", 0.0359, 0, 0.3675], ["O", "2a", 0.292, 0, 0.6401], ["O", "2a", 0.3276, 0, 0.2872], ["O", "2a", 0.3372, 0, 0.0386], ["O", "2a", 0.6506, 0, 0.9427], ["O", "2a", 0.6593, 0, 0.7024], ["O", "2a", 0.7058, 0, 0.3624], ["O", "2a", 0.9607, 0, 0.6266]], "relaxed_in": "r²SCAN", "starting_structure": "a calculated one from the Materials Project"}, "ground_state": {"method": "r²SCAN", "program": "dft", "energy_above_hull_meV_per_atom": 21, "band_gap_eV": 3.04, "magnetic_order": "none"}, "notes_on_the_results": {"notes": ["Spin–orbit coupling doesn't change the gap in r²SCAN on this structure, and so is taken not to change HSE06's.", "The remaining notes are on the crystal's structure and ground state.", "The crystal's relaxation began in space group P1 with 13 atoms in the primitive cell, and ended within 0.03 Å of the higher symmetry of space group Cm."], "on_the_method": {"known_error": "In our tests on 35 oxides of early transition metals to which it gave over 4 eV, HSE06's gap was always wider than the measured one, mostly an edge of absorption, by 1.0 eV on average."}}, "run_times": {"this_property": ["HSE06 single point with band energies (13 atoms, 48 k-points, bands at 4 k-points): 12 s on 16 vCPUs (AMD EPYC).", "r²SCAN+SOC single point with band energies (13 atoms, 72 k-points, with a search for the band edges over many further k-points): 52 s on 16 vCPUs (Intel Xeon).", "Together these used 17 vCPU-minutes.", "Of these, the runs added for a study of the band edges with spin–orbit coupling (methods run: r²SCAN+SOC) used 14 vCPU-minutes.", "A calculation may also rest on runs that weren't added for it."]}}